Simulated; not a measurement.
{"formula": "AgMn7O12", "space_group": "Im-3", "property": "magnetocrystalline anisotropy and orbital moments", "method": {"name": "r²SCAN with spin–orbit coupling, by second variation with a local stand-in for r²SCAN's exchange–correlation kernel in the spins' response", "program": "dft", "known_error": "On 20 ferromagnetic metals in our tests, given their measured structures and orders, it had the measured easy direction for 15 and the anisotropy constant within a factor of two for 10, but another order can reverse its sign."}, "notes": ["These values belong to the calculated collinear order, which may well not be the real one, and another order would have others.", "The finest k-mesh has 216 points, with 115 empty bands and a smearing of 0.1 eV.", "By its cubic symmetry the crystal has no anisotropy of second order.", "An element's sites are numbered as they come in the structure.", "The remaining notes are on the crystal's structure and ground state.", "r²SCAN+U can choose the wrong magnetic order, or give one to a crystal that really has none."], "caution": "The crystal's structure or ground state is in some doubt; see the notes after the results.", "structure": {"cell": {"a": 7.348}, "sites": [["Ag", "2a", 0, 0, 0], ["Mn", "6b", 0, 0.5, 0.5], ["Mn", "8c", 0.25, 0.25, 0.25], ["O", "24g", 0, 0.1847, 0.3143]], "relaxed_in": "r²SCAN+U (U = 1.7 eV on Mn)", "starting_structure": "a calculated one from the Alexandria database"}, "values": {"anisotropy_constant_MJ_per_m3": null}, "ground_state": {"method": "r²SCAN+U", "program": "dft", "energy_above_hull_meV_per_atom": 33, "magnetic_order": "ferromagnetic", "kind_of_order_is_decided_in_this_method": false}, "notes_on_the_results": {"notes": ["None of the figures below is given as a value, since it is an oxide or a halide that comes out as a metal, which is often false and then spoils the anisotropy.", "Spin–orbit coupling is added to the collinear state by second variation. In r²SCAN the spin moments within atomic spheres are Ag 0.03, Mn1 3.34, Mn2 3.05 μB. This calculation leaves out the U, so its moments and gap differ from the ground state's. The net spin moment gives μ₀M = 1.53 T.", "Orbital moments within atomic spheres, in second variation, with the spins along a, and positive where parallel to the atom's spin: Mn1 −0.009; Mn2 −0.015 μB.", "The remaining notes are on the crystal's structure and ground state.", "The Mn ions lie on a symmetry axis and, by a rough count from the net moment, may have their d level partly filled, and no run started from a Jahn–Teller distortion that alternates from ion to ion. So r²SCAN+U could have missed a gap that needs such a distortion, or an order of the orbitals or charges.", "The crystal comes out as a metal with its U, which suits insulators: a U favours moments, and an order of charges or orbitals that would open a gap can be missed."]}, "run_times": {"this_property": ["r²SCAN single point with force-theorem magnetic anisotropy (20 atoms, 6×6×6 k-mesh, spin-polarised): 47 s on 16 vCPUs (Intel Xeon)."]}}